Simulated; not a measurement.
{"fragment": "Al(CH3CH(CH2)CH3)(acac)", "formula": "AlC9H16O2", "abbreviations": {"CH3CH(CH2)CH3": "isobutyl, C4H9", "acac": "acetylacetonate, C5H7O2"}, "face": "NiAl(100)", "about": "Part of a network of reactions for the thermal atomic layer deposition of NiAl on itself. The slab was cut from the crystal at rev-vdW-DF2's lattice (a = 2.881 Å), and is 8.6 Å thick, with its lowest 57% of atoms held and Al outermost. In rev-vdW-DF2 its surface energy is 26% above that of the lowest face that was tried, (110), at chemical potentials midway between those of the film's equilibria with its two neighbouring solids. In rev-vdW-DF2's tests of this slab with Cl, CO and an adatom, a finer k-mesh than the energies' moved an energy of adsorption by up to 0.02 eV (1.4%), a wider cell (where the site was the same) by 0.007 eV (0.4%), and more held layers by 0.03 eV (1.9%), where the percentages are of those energies' mean size.", "method": "Plane-wave PAW DFT. rev-vdW-DF2 made the structures and vibrations, from starts that learned potentials proposed, and r²SCAN+rVV10, optB88-vdW and RPBE are single points on those structures. optB88-vdW is close kin to rev-vdW-DF2, so their agreement shows little, and RPBE has no dispersion, so it binds large fragments too weakly. A star marks what is adsorbed. Each fragment is alone in its cell on a clean face, where a film that grows is crowded and rough. Energies are electronic, with no zero-point energy unless they say so. The slab is Al72Ni54, with its lowest 72 atoms held, in a cell of 1.49 nm² by 30 Å, with a dipole correction. Its k-mesh is 2×2 shifted for structures and 3×3 shifted for energies, which are extrapolated from a Gaussian smearing of 0.2 eV. Each energy had a search for lower electronic states. rev-vdW-DF2's also tested for a magnet, and the other methods have spin only where it found one. Free molecules and solids were relaxed in rev-vdW-DF2 too, in cells and meshes of their own, and each method has one cutoff for them and the slab. Atoms count as bonded within 1.22 times the sum of their covalent radii plus 0.1 Å, and hollows of different stacking aren't told apart. Wavenumbers are with the slab held still, so by the reduced mass the stretch of a bond to one of its atoms is too low, by up to about half where that atom is much the lighter.", "search": "The learned potential PET-MAD relaxed 112 starts, which were made by docking it at random sites. It then tried 96 changes to the lowest. Another learned potential relaxed 144 more starts. DFT relaxed 4 of the proposed structures.", "known_errors": ["Against 9 binding energies of H, O and small molecules on Ru, Rh and Ir, derived from measurements, the mean absolute error was 0.33 eV (29% of the mean size) in rev-vdW-DF2, 0.49 (43%) in r²SCAN+rVV10, 0.33 (29%) in optB88-vdW and 0.29 (25%) in RPBE. In rev-vdW-DF2, all of them were too strong. RPBE's error is mostly that of NH₃ and two alkanes, which it binds too weakly or not at all. In rev-vdW-DF2, 7 differences between them of over 0.2 eV (0.61 on average) were 25% off, and 100% had the right sign. So rev-vdW-DF2 missed our pass mark (0.2 eV and 25%, with differences under 50% off and 85% right in sign). Trends between faces are barely tested. No measured case had a halogen, a precursor or a large ligand, or was on Mo or a compound.", "In all 26 whole reactions that were checked against tabulated enthalpies (of metal halides, carbonyls and RuO₄), all four methods put the way from the gaseous precursor to the film too far uphill, by a mean 1.6 to 1.9 eV a molecule (47% to 57% of the mean size). Their spread doesn't show this error, and how it's shared among the steps is unknown.", "A random 75 early fragments were searched again, about three times as hard and from another seed. In rev-vdW-DF2 that found a state over 0.1 eV lower (3% of a mean formation energy) in 6 of them, by at most 0.8 eV. The larger ones among them had had about 50 to 65 starts on PET-MAD, where later ones have 112."], "first_starts_that_became_something_else_on_PET-MAD": {"Al(acac)* + CH3CH(CH2)CH3*": 5, "Al(cyclo[C(CH3)(O)C(CH3)(O)CH])(CH3CH(CH2)CH3)*": 1}, "formation_energy_eV": {"reaction": "Al(solid) + 9 CH4(g) + 2 H2O(g) → Al(CH3CH(CH2)CH3)(acac)* + 12 H2(g)", "rev-vdW-DF2": 2.94, "r²SCAN+rVV10": 3.57, "optB88-vdW": 2.38, "RPBE": 6.44, "range": "4.06 eV, 106% of their mean size (1.19 eV without RPBE)", "signs": "agree"}, "in_rev-vdW-DF2": {"bonded": "C to 1 Al (×2); O to 1 Al (×2)", "bonds_to_the_slab_Å": {"C19–Al(s)": [2.07], "O20–Al(s)": [1.82], "C23–Al(s)": [2.07], "O28–Al(s)": [1.83]}, "own_bonds_Å": {"Al1–C2": 1.96, "C2–C5": 1.54, "C5–C7": 1.53, "C5–C11": 1.53, "Al1–C19": 2.48, "C15–C19": 1.51, "Al1–O20": 1.85, "C19–O20": 1.6, "Al1–C21": 2.01, "C19–C21": 1.52, "Al1–C23": 2.48, "C21–C23": 1.52, "C23–C24": 1.51, "Al1–O28": 1.85, "C23–O28": 1.59}, "bader_charge_e": -2.39, "bader_charges_e": {"Al1": 2.32, "C2": -0.7, "C5": 0.09, "C7": 0.03, "C11": 0.01, "C15": 0.02, "C19": -0.29, "O20": -1.4, "C21": -0.55, "C23": -0.29, "C24": 0.02, "O28": -1.4}, "work_function_eV": {"clean": 4.24, "with_it": 3.97}, "largest_move_of_a_slab_atom_Å": 0.13, "poses_and_their_eV_above_it_on_the_structures_mesh": [["C to 1 Al (×2); O to 1 Al (×2)", 0.0], ["Al to 3 Al; O to 1 Al (×2); C to 1 Al", 0.09]], "structure_Å": "Al1 0.00 0.00 2.93; C2 -1.10 -1.20 4.03; H3 -0.43 -1.69 4.75; H4 -1.45 -2.01 3.36; C5 -2.32 -0.61 4.78; H6 -1.97 0.22 5.42; C7 -2.96 -1.66 5.70; H8 -3.32 -2.52 5.10; H9 -2.23 -2.06 6.42; H10 -3.81 -1.25 6.26; C11 -3.36 -0.06 3.81; H12 -4.24 0.34 4.35; H13 -3.73 -0.86 3.14; H14 -2.96 0.75 3.18; C15 3.33 -0.17 2.90; H16 2.93 -0.44 3.89; H17 3.79 -1.08 2.47; H18 4.13 0.57 3.05; C19 2.26 0.40 2.00; O20 1.22 -0.79 1.79; C21 1.41 1.42 2.76; H22 1.98 1.98 3.51; C23 0.40 2.26 2.00; C24 -0.18 3.33 2.90; H25 0.56 4.13 3.05; H26 -0.46 2.92 3.89; H27 -1.09 3.78 2.46; O28 -0.79 1.22 1.78; Al(s) 2.88 0.85 0.08; Al(s) 0.93 -1.18 0.03; Al(s) 0.85 2.88 0.08; Al(s) -1.18 0.93 0.02"}, "run_times": ["a search for a fragment's poses with the learned potential PET-MAD (154 atoms): 1,925 s on 16 vCPUs (Intel Xeon).", "relaxations with a learned potential, and not DFT (154 atoms): 34 s on one shared H100.", "rev-vdW-DF2 relaxation of a slab, 5 runs (126 to 154 atoms): 69 to 1,487 s each on 16 vCPUs (AMD EPYC, Intel Xeon).", "rev-vdW-DF2 single point on a slab, with a search for lower electronic states, 4 runs (126 to 154 atoms): 56 to 1,495 s each on 16 vCPUs (AMD EPYC, Intel Xeon).", "r²SCAN+rVV10 single point on a slab, with a search for lower electronic states, 2 runs (126 to 154 atoms): 346 to 351 s each on 16 vCPUs (AMD EPYC).", "optB88-vdW single point on a slab, with a search for lower electronic states, 2 runs (126 to 154 atoms): 115 to 435 s each on 16 vCPUs (AMD EPYC, Intel Xeon).", "RPBE single point on a slab, with a search for lower electronic states, 2 runs (126 to 154 atoms): 76 to 131 s each on 16 vCPUs (AMD EPYC, Intel Xeon).", "rev-vdW-DF2 force constants of an adsorbate by finite differences in the DFT code, 5 runs (154 atoms): 986 to 1,445 s each on 16 vCPUs (AMD EPYC, Intel Xeon)."]}